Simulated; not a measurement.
{"formula": "CaCo4(TeO3)4Cl2", "space_group": "C2/c", "property": "electric field gradients and quadrupole couplings", "method": {"name": "r²SCAN+U+rVV10 (U = 2.3 eV on Co)", "program": "dft", "known_error": "In our tests on 74 crystals, none a known magnet or with a U, 83 quadrupole couplings lay typically 10% from the measured ones, but small ones can be far off, and in four salts with nearly degenerate d orbitals Fe's Mössbauer splittings were mostly 1.6 to 3 times too large."}, "notes": ["The gradients are for atoms at rest. Vzz is the tensor's principal value of largest size. A coupling is the size of eQVzz/h, for the isotope's tabulated quadrupole moment Q (Stone, IAEA, INDC(NDS)-0833, 2021). A site's number counts its element's sites in the structure's order.", "Spin–orbit coupling is left out, which can move the gradients at and beside Te. In our tests it moved some heavy elements' by next to nothing, and Bi's in Bi₂Se₃ by over half.", "The gradients are those of the magnetic state, whose order, uneven filling of the orbitals or slight distortion can give a site a gradient or an asymmetry that the structure's symmetry forbids. Where it makes a site's atoms differ, the largest is given. An NQR line leaves out the hyperfine field of that order, which would split it.", "The remaining notes are on the crystal's structure and ground state.", "In our tests on oxides, the gap in r²SCAN with a U missed measured ones by 0.5 eV on average, and was about as often too wide as too narrow.", "r²SCAN+U+rVV10 can choose the wrong magnetic order, or give one to a crystal that really has none."], "caution": "Some of these results are doubtful; see the notes after them.", "structure": {"cell": {"a": 19.449, "b": 5.307, "c": 16.831, "beta": 124.7}, "sites": [["Ca", "4e", 0, 0.2291, 0.25], ["Co", "8f", 0.001, 0.274, 0.6134], ["Co", "8f", 0.0975, 0.2869, 0.4854], ["Te", "8f", 0.1266, 0.1925, 0.14], ["Te", "8f", 0.1529, 0.1981, 0.8789], ["Cl", "8f", 0.2463, 0.1866, 0.6073], ["O", "8f", 0.0378, 0.3491, 0.1369], ["O", "8f", 0.0729, 0.1105, 0.5756], ["O", "8f", 0.0827, 0.0079, 0.397], ["O", "8f", 0.0858, 0.4719, 0.8643], ["O", "8f", 0.0942, 0.1079, 0.7486], ["O", "8f", 0.1011, 0.3597, 0.0277]], "relaxed_in": "r²SCAN+U+rVV10 (U = 2.3 eV on Co)", "starting_structure": "a measured one from the Crystallography Open Database"}, "values": {"sites": {"Ca": {"Vzz_1e21_V_per_m2": 3.41, "asymmetry": 0.95, "isotope": "43Ca", "quadrupole_coupling_size_MHz": 3.36, "highest_NQR_line_MHz": 0.651}, "Co1": {"Vzz_1e21_V_per_m2": 8.46, "asymmetry": 0.79, "isotope": "59Co", "quadrupole_coupling_size_MHz": 85.9, "highest_NQR_line_MHz": 17.2}, "Co2": {"Vzz_1e21_V_per_m2": 9.04, "asymmetry": 0.86, "isotope": "59Co", "quadrupole_coupling_size_MHz": 91.8, "highest_NQR_line_MHz": 18.1}, "Te1": {"Vzz_1e21_V_per_m2": -46.7, "asymmetry": 0.21}, "Te2": {"Vzz_1e21_V_per_m2": -47.4, "asymmetry": 0.18}, "Cl": {"Vzz_1e21_V_per_m2": -5.12, "asymmetry": 0.84, "Vzz_axis": "at 89° to its shortest bond (to Co)", "isotope": "35Cl", "quadrupole_coupling_size_MHz": 10.1, "highest_NQR_line_MHz": 5.62}, "O1": {"Vzz_1e21_V_per_m2": 10.6, "asymmetry": 0.25, "isotope": "17O", "quadrupole_coupling_size_MHz": 6.59, "highest_NQR_line_MHz": 1.95}, "O2": {"Vzz_1e21_V_per_m2": 11.4, "asymmetry": 0.75, "isotope": "17O", "quadrupole_coupling_size_MHz": 7.06, "highest_NQR_line_MHz": 1.95}, "O3": {"Vzz_1e21_V_per_m2": 9.97, "asymmetry": 0.49, "isotope": "17O", "quadrupole_coupling_size_MHz": 6.17, "highest_NQR_line_MHz": 1.78}, "O4": {"Vzz_1e21_V_per_m2": 10.2, "asymmetry": 0.05, "isotope": "17O", "quadrupole_coupling_size_MHz": 6.33, "highest_NQR_line_MHz": 1.9}, "O5": {"Vzz_1e21_V_per_m2": 11.2, "asymmetry": 0.24, "isotope": "17O", "quadrupole_coupling_size_MHz": 6.96, "highest_NQR_line_MHz": 2.06}, "O6": {"Vzz_1e21_V_per_m2": 10.7, "asymmetry": 0.31, "isotope": "17O", "quadrupole_coupling_size_MHz": 6.6, "highest_NQR_line_MHz": 1.94}}}, "ground_state": {"method": "r²SCAN+U+rVV10", "program": "dft", "energy_above_hull_meV_per_atom": 2, "magnetic_order": "ferrimagnetic"}, "notes_on_the_results": {"notes": ["By Löwdin's projections, Cl's p orbital along the axis of Vzz holds 1.94 electrons, and the two across it 1.86 each on average. These counts move charge from anions to cations, so they compare only between sites with like neighbours, and to about 0.03 electron. In our tests an imbalance of under 0.2 electron followed the gradient poorly.", "Where the asymmetry is near 1, Vzz's sign and axis say little.", "The remaining notes are on the crystal's structure and ground state.", "Its opposed Co moments are equal, as in an antiferromagnet, and it counts as ferrimagnetic only because no symmetry relates their sites.", "The electrons with a U may settle in several states, and this is the lowest that a search found in this cell."]}, "run_times": {"this_property": ["r²SCAN+U+rVV10 single point with electric field gradients (46 atoms, 81 k-points, spin-polarised): 2.3 min on 16 vCPUs (AMD EPYC).", "r²SCAN+U+rVV10 single point (46 atoms, 81 k-points, spin-polarised): 3.7 min on 16 vCPUs (AMD EPYC).", "Together these used 97 vCPU-minutes."]}}